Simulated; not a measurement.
{"formula": "BaIn2O4", "space_group": "P2_1/c", "property": "Seebeck coefficient against doping and temperature", "of": {"carriers": "holes"}, "method": {"name": "Boltzmann equation at a constant relaxation time, on HSE06's bands without spin–orbit coupling, as our own script fitted them to its levels and r²SCAN's", "program": "The DFT code and BoltzTraP2 26.3.1", "known_error": "In our only tests with gaps over 1 eV in r²SCAN, on three oxides and TiCoSb, whose gaps reach 2.2 eV, it fell short of all 14 measured coefficients, typically by a third. Those tests were with spin–orbit coupling. Our checks add no k-points between the lines that a note describes, so a value can occasionally be off by several times what they show, above all where many bands cross near an edge, as in a supercell."}, "notes": ["Each mass is that of one parabolic band with as many holes and the same conductivity or Seebeck coefficient.", "While one sign of carrier conducts, the coefficient depends on how the relaxation time changes with energy, and not on its length. The second set of values has scattering in proportion to the density of states, which in doped crystals missed measurements by more, nearly always falling short, and sometimes had the wrong sign.", "The highest power factor is sought among the dopings of 10¹⁷ to 10²¹ per cm³ that give the coefficient the carriers' own sign, and leave the Fermi level within 0.5 eV of the gap.", "Doping only moves the Fermi level in the static crystal's bands, which is crude at 10²¹ per cm³. Phonon drag and polarons are left out, and whether the crystal can be so doped or so heated isn't calculated.", "The remaining notes are on the crystal's structure and ground state.", "The gap of an oxide of Zn, Cd, In or tetravalent Sn in r²SCAN is often half the real one."], "caution": "Some of these results are doubtful; see the notes after them.", "values": {"net_doping_per_cm3": [1e+18, 1e+19, 1e+20, 1e+21], "seebeck_coefficient_microvolt_per_K": {"300 K": [658, 459, 258, 42], "600 K": [690, 491, 291, 83], "900 K": [719, 521, 322, 123]}, "seebeck_coefficient_with_scattering_by_density_of_states_microvolt_per_K": {"300 K": [683, 485, 285, 49], "600 K": [696, 498, 296, 68], "900 K": [708, 510, 309, 95]}, "seebeck_coefficient_by_axis_microvolt_per_K": {"best conducting": {"300 K": [658, 460, 259, 40], "600 K": [686, 487, 287, 73], "900 K": [709, 511, 312, 106]}, "second": {"300 K": [null, null, null, null], "600 K": [null, null, null, null], "900 K": [null, null, null, null]}, "third": {"300 K": [null, null, null, null], "600 K": [null, null, null, null], "900 K": [null, null, null, null]}}, "conductivity_over_relaxation_time_1e18_per_ohm_m_s": {"300 K": [0.014, 0.14, 1.4, 12], "600 K": [0.012, 0.12, 1.2, 9.3], "900 K": [0.0089, 0.089, 0.87, 6.9]}, "conductivity_over_relaxation_time_by_axis_1e18_per_ohm_m_s": {"best conducting": {"300 K": [0.042, 0.42, 4.2, 36], "600 K": [0.035, 0.35, 3.4, 27], "900 K": [0.025, 0.25, 2.5, 19]}, "second": {"300 K": [null, null, null, null], "600 K": [null, null, null, null], "900 K": [null, null, null, null]}, "third": {"300 K": [null, null, null, null], "600 K": [null, null, null, null], "900 K": [null, null, null, null]}}, "fermi_level_below_the_valence_band_top_eV": {"300 K": [-0.15, -0.09, -0.02, 0.09], "600 K": [-0.33, -0.21, -0.09, 0.07], "900 K": [-0.54, -0.36, -0.17, 0.03]}, "conductivity_mass_in_electron_masses": {"300 K": [2.0, 2.0, 2.0, 2.3], "600 K": [2.4, 2.4, 2.4, 3.0], "900 K": [3.2, 3.2, 3.2, 4.1]}, "seebeck_mass_in_electron_masses": {"300 K": [3.6, 3.5, 3.4, 1.4], "600 K": [2.3, 2.3, 2.2, 1.5], "900 K": [1.9, 1.9, 1.9, 1.5]}, "highest_power_factor_over_relaxation_time_1e10_W_per_m_K2_s": {"300 K": 11, "600 K": 13, "900 K": 13}, "doping_at_that_power_factor_per_cm3": {"300 K": 2e+20, "600 K": 3e+20, "900 K": 4e+20}, "seebeck_coefficient_at_that_power_factor_microvolt_per_K": {"300 K": 190, "600 K": 192, "900 K": 195}, "gap_of_these_bands_eV": 2.71}, "structure": {"cell": {"a": 10.424, "b": 5.847, "c": 14.478, "beta": 110.06}, "sites": [["Ba", "4e", 0.0799, 0.2438, 0.4384], ["Ba", "4e", 0.2461, 0.7436, 0.3092], ["In", "4e", 0.0821, 0.2433, 0.1864], ["In", "4e", 0.2729, 0.7496, 0.5701], ["In", "4e", 0.3784, 0.2457, 0.6929], ["In", "4e", 0.4445, 0.2462, 0.4462], ["O", "4e", 0.0089, 0.0175, 0.2677], ["O", "4e", 0.0914, 0.6948, 0.4463], ["O", "4e", 0.1881, 0.0419, 0.6149], ["O", "4e", 0.2155, 0.5069, 0.6543], ["O", "4e", 0.2833, 0.2025, 0.8168], ["O", "4e", 0.367, 0.5755, 0.9803], ["O", "4e", 0.419, 0.0523, 0.065], ["O", "4e", 0.4614, 0.5958, 0.1917]], "relaxed_in": "r²SCAN", "starting_structure": "a calculated one from the Materials Project"}, "ground_state": {"method": "r²SCAN", "program": "dft", "energy_above_hull_meV_per_atom": 20, "magnetic_order": "none"}, "notes_on_the_results": {"notes": ["The bands are r²SCAN's, corrected by a fit to HSE06's own levels at 34 k-points. Near the edges the fit misses a point that is left out of it by about 3 meV, on average.", "The bands have a gap of 2.71 eV, against a gap of 1.86 eV in r²SCAN.", "These bands leave out spin–orbit coupling, which in so large a cell could need more than the 108 GiB of memory that we gave a run. It would change the coefficient wherever it splits or moves a band's edge. In the DFT code's r²SCAN, the bands have a gap of 1.86 eV with it, and a gap of 1.86 eV without.", "The sums count the calculated bands' states within 1.2 eV of the band edges, with BoltzTraP2's limit on the Fermi function's argument (fd._FD_XMAX) set to 60. For the second set, our script finds the mean squared velocity at each energy in bins of 0.005 meV, on up to eight randomly shifted k-meshes.", "BoltzTraP2 interpolated the bands from 1,050 k-points that symmetry leaves distinct, and misses further points near the edges by about 1 meV. The crystal's lattice planes lie up to 13.6 Å apart, so each k-point near a band edge was put on a line of 16 across the zone, at right angles to those planes. As a check, the sums were repeated with lines of half as many, and with a Fourier series that is smoother from one line to the next, each time with other random shifts. That changes the given tables of Seebeck coefficients and conductivities by 5% or less, with a coefficient's size taken as at least 86 μV/K and at most 500. Any that it changes by over 5%, or doesn't give, is null, as is an axis's coefficient wherever its conductivity is. So is any mass or power factor that rests on one, or itself changes by over 10%, or whose best doping isn't settled. The values along an axis are null wherever it conducts under 2% as well as the best, since the fit's errors of a few meV can exceed the bands' own dispersion along it.", "The values without an axis are for grains of all orientations side by side. In so low a symmetry the axes are the conductivity's principal ones, which are found anew at each doping and temperature. It can conduct under 5% as well along the second and along the third as it does at best, so the coefficient there is of little use.", "The remaining notes are on the crystal's structure and ground state.", "The crystal lies 20 meV per atom above another structure of this formula, one from OQMD in space group P2_1/m."]}, "run_times": {"this_property": ["r²SCAN single point with band energies, 6 runs (56 atoms, 12 k-points): from 12 s (bands at 4 k-points) to 44 s (bands at 47 k-points) on 16 vCPUs (AMD EPYC), summing to 3.4 min.", "Gaussian-process model of a hybrid's correction to the bands, 3 runs: 1 to 2 s each on 4 vCPUs (AMD EPYC), summing to 5 s.", "HSE06 single point with band energies, 5 runs (56 atoms, 9 k-points, bands at 6 k-points, light settings): 26 to 42 s each on 32 vCPUs (AMD EPYC), summing to 3.0 min.", "r²SCAN single point with band energies, 14 runs (56 atoms, 12 k-points): from 43 s (bands at 64 k-points) to 9.0 min (bands at 65 k-points) on 16 vCPUs (Intel Xeon), summing to 35 min.", "BoltzTraP2, band interpolation and Boltzmann transport, 3 runs (56 atoms, 40 bands): from 31 s (530 irreducible k-points) to 42 s (1,050 irreducible k-points) on 4 vCPUs (AMD EPYC), summing to 1.8 min.", "Together these used 12 vCPU-hours."]}}